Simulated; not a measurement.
{"step": "Co(NO)* → Co* + NO*", "face": "Co(0001)", "about": "Part of a network of reactions for the thermal atomic layer deposition of Co on itself. The slab was cut from the crystal at rev-vdW-DF2's lattice (a = 2.478, c = 4.003 Å), and is 6.0 Å thick, with its lowest 50% of atoms held. It's a magnet in rev-vdW-DF2, with up to 1.7 μB on an atom, and the learned potentials that proposed its structures take no spin. In rev-vdW-DF2's tests of this slab with Cl, CO and an adatom, a finer k-mesh than the energies' moved an energy of adsorption by up to 0.02 eV (1.2%), a wider cell (where the site was the same) by 0.01 eV (0.7%), and more held layers by 0.02 eV (0.9%), where the percentages are of those energies' mean size. r²SCAN+rVV10 makes the clean slab a stronger magnet than rev-vdW-DF2 does (1.80 μB an atom against 1.67), and can stand apart on it: counted from CH₄ and H₂, it puts a C atom 0.67 eV higher, against at most 0.13 on the pure metals without spin.", "method": "Plane-wave PAW DFT in our DFT code. rev-vdW-DF2 made the structures and vibrations, from starts that learned potentials proposed, and r²SCAN+rVV10, optB88-vdW and RPBE are single points on those structures. optB88-vdW is close kin to rev-vdW-DF2, so their agreement shows little, and RPBE has no dispersion, so it binds large fragments too weakly. A star marks what is adsorbed. Each fragment is alone in its cell on a clean face, where a film that grows is crowded and rough. Energies are electronic, with no zero-point energy unless they say so. The slab is Co64, with its lowest 32 atoms held, in a cell of 0.85 nm² by 22.5 Å, with a dipole correction. Its k-mesh is 2×2 shifted for structures and 3×3 shifted for energies, which are extrapolated from a Gaussian smearing of 0.2 eV. Each energy had a search for lower electronic states. rev-vdW-DF2's also tested for a magnet, and the other methods have spin only where it found one. Wavenumbers are with the slab held still, so by the reduced mass the stretch of a bond to one of its atoms is too low, by up to about half where that atom is much the lighter. Reactants and products are each at their lowest found, and apart, from runs that aren't among those timed here. Atoms count as bonded within 1.22 times the sum of their covalent radii plus 0.1 Å, and hollows of different stacking aren't told apart.", "search": "The learned potential PET-MAD began 18 scans and 40 guesses with the bonds half made, and refined the lowest, which it also tried at 24 other places. Another learned potential climbed from 32 copies of the lowest tops. DFT tried 4 of the lowest paths, and a lower one may exist. Moves between sites and conformers are taken to be faster than the step. One calculator jumped between all these structures, which is the likely cause of any warning on its trajectory's energy.", "known_errors": ["Against 15 barriers of small molecules on Ru, Rh, Ir and NiAl, derived from measurements (three are those of functionals that match molecular beams, one of them RPBE), the mean absolute error was 0.41 eV (46% of the mean size) in rev-vdW-DF2, 0.50 (55%) in r²SCAN+rVV10, 0.35 (39%) in optB88-vdW and 0.16 (18%) in RPBE. On average rev-vdW-DF2 put the 7 from the gas 0.56 eV (77%) too low, the 5 splittings on the surface 0.29 eV (31%) too low and the 3 recombinations 0.28 eV (22%) too high. In rev-vdW-DF2, 29 differences between them of over 0.2 eV (0.87 on average) were 58% off, and 86% had the right sign. So rev-vdW-DF2 missed our pass mark (0.2 eV and 25%, with differences under 50% off and 85% right in sign). RPBE met it. Trends between faces are barely tested. No measured case had a halogen, a precursor or a large ligand, or was on Mo or a silicide.", "In all 26 whole reactions that were checked against tabulated enthalpies (of metal halides, carbonyls and RuO₄), all four methods put the way from the gaseous precursor to the film too far uphill, by a mean 1.6 to 1.9 eV a molecule (47% to 57% of the mean size). Their spread doesn't show this error, and how it's shared among the steps is unknown.", "A random 162 steps were searched again on PET-MAD alone, about three times as hard and from another seed. In rev-vdW-DF2 its top was over 0.1 eV lower (about 14% of a typical barrier) in 24, and that much higher in 11. Only 10 of the lower ones were converged saddles that lead to the products, and those were at most 0.5 eV lower.", "As a test of the program alone, VASP made r²SCAN+rVV10 single points on the same structures for 1099 steps of smaller fragments without spin. Its barriers differed from our DFT code's by a mean 0.004 eV (0.6% of their mean size), and by at most 0.03."], "outcome": "The top is a saddle that was converged on DFT's forces, with a negative curvature along its mode. DFT relaxations from its two sides gave the structures before and after it. Those could stop at 0.05 eV/Å, so either may be a shelf and no true minimum.", "top_above_the_reactants_eV": {"rev-vdW-DF2": 0.21, "r²SCAN+rVV10": 0.1, "optB88-vdW": 0.21, "RPBE": 0.09, "range": "0.12 eV, 79% of their mean size (0.11 eV without RPBE)"}, "reaction_energy_eV": {"rev-vdW-DF2": -0.07, "r²SCAN+rVV10": -0.04, "optB88-vdW": -0.06, "RPBE": -0.22, "range": "0.18 eV, of values near zero (0.03 eV without RPBE)", "signs": "agree"}, "rates": {"about": "By transition-state theory, at kT/h over the highest in free energy of the top and the two sides, with no tunnelling, diffusion or count of equivalent paths. Where two fragments meet, a constant is per site, and is to be multiplied by both coverages. The adsorbate's atoms vibrate harmonically on a rigid slab, with imaginary modes and those under 50 cm⁻¹ raised to that, which understates the entropy of what is loosely bound.", "°C": [200, 300, 400], "forward": {"rev-vdW-DF2_zero_point_change_to_the_top_eV": -0.01, "rev-vdW-DF2_prefactor_over_the_top_at_300_°C_per_s": "8.0e+12", "log10_rate_constant_per_s": {"rev-vdW-DF2": [10.7, 11.1, 11.4], "r²SCAN+rVV10": [11.9, 12.1, 12.3], "optB88-vdW": [10.8, 11.2, 11.4], "RPBE": [12.0, 12.2, 12.3], "range": [1.3, 1.1, 0.9], "range_without_RPBE": [1.2, 1.0, 0.9]}}, "backward": {"rev-vdW-DF2_zero_point_change_to_the_top_eV": -0.01, "rev-vdW-DF2_prefactor_over_the_top_at_300_°C_per_s": "3.3e+12", "log10_rate_constant_per_s": {"rev-vdW-DF2": [9.6, 10.2, 10.5], "r²SCAN+rVV10": [11.1, 11.4, 11.6], "optB88-vdW": [9.8, 10.2, 10.6], "RPBE": [9.2, 9.8, 10.2], "range": [1.9, 1.6, 1.4], "range_without_RPBE": [1.5, 1.2, 1.1]}}}, "in_rev-vdW-DF2": {"apart": {"Co(NO)*": "Co to 3 Co; N to 3 Co", "Co*": "Co to 3 Co", "NO*": "N to 3 Co"}, "along_the_path": {"before": {"eV_against_the_top_on_the_structures_mesh": -0.16, "parting_Co1–O3_Å": 1.97, "bonded": "Co to 3 Co; N to 3 Co"}, "top": {"eV_against_the_top_on_the_structures_mesh": 0.0, "parting_Co1–O3_Å": 2.67, "bonded": "Co to 3 Co; N to 3 Co"}, "after": {"eV_against_the_top_on_the_structures_mesh": -0.29, "parting_Co1–O3_Å": 4.37, "bonded": "Co to 3 Co; N to 3 Co"}}, "at_the_top": {"bonds_to_the_slab_Å": {"Co1–Co(s)": [2.27, 2.27, 2.27], "N2–Co(s)": [1.86, 1.87, 1.87]}, "own_bonds_Å": {"N2–O3": 1.25}, "bader_charge_e": -0.55, "bader_charges_e": {"Co1": 0.21, "N2": -0.29, "O3": -0.47}, "work_function_eV": {"clean": 5.21, "with_it": 4.99}, "d_band_centre_of_the_bonded_atoms_when_clean_eV": -1.39, "moment_of_the_cell_μB": {"clean": 106.89, "with_it": 106.87}, "largest_move_of_a_slab_atom_Å": 0.08, "wavenumbers_cm-1": "70i 98 124 160 224 360 406 416 1314", "structure_Å": "Co1 0.00 0.00 1.77; N2 -2.45 1.41 1.23; O3 -2.23 1.29 2.45; Co(s) 1.27 0.73 0.04; Co(s) -1.24 0.71 0.01; Co(s) 0.00 -1.47 0.04; Co(s) -3.74 0.70 0.08; Co(s) -2.48 2.88 0.08"}}, "notes_on_the_results": {"doubts": ["Co(NO)* has a ligand that touches its Co only by another atom than the usual N, which is 2.50 Å away."]}, "run_times": ["a search for a fragment's poses with the learned potential PET-MAD (67 atoms): 333 s on 16 vCPUs (AMD EPYC).", "a search for a step's saddles with the learned potential PET-MAD (67 atoms): 499 s on 16 vCPUs (AMD EPYC).", "rev-vdW-DF2 search for a saddle and its ends in our DFT code, with the learned potential PET-MAD choosing the steps, 2 runs (67 atoms): 1,006 to 1,048 s each on 16 vCPUs (AMD EPYC, Intel Xeon).", "rev-vdW-DF2 relaxation of a slab in our DFT code (64 atoms): 82 s on 16 vCPUs (Intel Xeon).", "rev-vdW-DF2 single point on a slab in our DFT code, with a search for lower electronic states, 3 runs (64 to 67 atoms): 138 to 294 s each on 16 vCPUs (AMD EPYC, Intel Xeon).", "r²SCAN+rVV10 single point on a slab in our DFT code, with a search for lower electronic states, 2 runs (64 to 67 atoms): 241 to 357 s each on 16 vCPUs (AMD EPYC).", "optB88-vdW single point on a slab in our DFT code, with a search for lower electronic states, 2 runs (64 to 67 atoms): 191 to 277 s each on 16 vCPUs (AMD EPYC, Intel Xeon).", "RPBE single point on a slab in our DFT code, with a search for lower electronic states, 2 runs (64 to 67 atoms): 124 to 163 s each on 16 vCPUs (AMD EPYC).", "searches for saddles and their ends with a learned potential, and not DFT (67 atoms): 9 s on one shared H100.", "rev-vdW-DF2 force constants of an adsorbate by finite differences in our DFT code (67 atoms): 698 s on 16 vCPUs (Intel Xeon)."]}